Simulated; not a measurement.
{"material": "amorphous SiO₂/largely crystalline HfO₂ with an oxide layer of 50% Lu and 50% Mo", "family": "dipole layers between amorphous silica and largely crystalline hafnia", "design": {"dopant": "Lu", "codopant": "Mo", "share": 50}, "added_cations_1e14_per_cm2": {"Lu": 3.63, "Mo": 3.63}, "method": "Learned potentials made this structure. NEP89 quenched the two films, and PET-MAD relaxed them, and then, with every mass set to 25 u, melted the middle of the stack at 5000 K, held it at 3200 K for 4.5 ps, cooled it to 1400 K in 9 ps and then to 100 K, and relaxed it. r²SCAN at 500 eV (PAW, Γ point, dipole correction) then relaxed it for up to 12 steps, towards 0.12 eV/Å. Atoms tagged 0 stayed where the potentials put them, and those tagged 2 moved as one body. The undoped stacks' and crystalline oxides' values were calculated beforehand in the DFT code, with the same PAW files. A threshold shift is the vacuum step of a blank, which is the same stack with a layer of HfO₂, less this stack's.", "check_against_measurements": "This method missed its check: for six elements, differences between mean shifts were 0.32 V off, where 0.25 was allowed and predicting no change gives 0.44. That supports a large change's direction, and not its size. The other quantities are unchecked. No measured shift was compared for Lu. No measured shift was compared for Mo.", "limits": "There is no silicon channel, gate metal or fixed charge, and the layer was put at the interface by hand. The potentials have no explicit long-range electrostatics. PET-MAD's energies favour large dipoles more than r²SCAN's do, so it probably exaggerates differences between layers. The slab's free faces can set its gap. The melt's height is fixed by an assumed volume for each oxide, which the added thickness mostly repeats.", "note": "This is one small glass. Its step scatters from glass to glass by 0.6 to 1.2 V, depending on the layer, so only the mean of many is a prediction. A state's shares are as the DFT code divides it among the atoms, and another division would give other shares.", "zero_of_the_shifts": "The blank only adds HfO₂ to HfO₂, which should shift nothing, yet its vacuum step lies 0.26 ± 0.05 V from that of the stack with no layer, for an unknown cause. So the zero of these shifts is unsure by about that much, and those from the blank were mostly more negative than the measured ones. This layer's mean shift is negative from the blank and positive from the stack with no layer, so the calculation doesn't show which way it moves a threshold.", "threshold_shift_of_all_cells_V": {"mean": -0.122, "standard_error": 0.081, "cells": 127, "mean_from_the_stack_with_no_layer": 0.147}, "r2SCAN": {"vacuum_step_hafnia_less_silica_eV": -0.643, "slab_gap_eV": 1.719, "highest_filled_state_shares": {"O": 0.95, "Si": 0.0, "Hf": 0.04, "Lu": 0.01, "Mo": 0.0}, "lowest_empty_state_shares": {"O": 0.38, "Si": 0.02, "Hf": 0.0, "Lu": 0.0, "Mo": 0.6}, "threshold_shift_V": -0.273, "largest_force_left_eV_per_angstrom": 0.11, "dopants": {"Lu": {"effective_coordination_number": 4.86, "oxygen_bond_angstrom": 2.175, "share_of_its_oxygens_on_Si": 0.22, "share_of_its_oxygens_on_Hf": 0.44}, "Mo": {"effective_coordination_number": 4.22, "oxygen_bond_angstrom": 1.794, "share_of_its_oxygens_on_Si": 0.24, "share_of_its_oxygens_on_Hf": 0.18}}, "Si_O_Si_bridges": 44, "oxygens_on_one_Si": 8, "O_O_bonds": 0}, "structure_from_the_learned_potentials": {"cell_angstrom": [10.5, 10.5, 31.0], "elements": "O O O O O O O O O O Si O O Si O Si O Si Si Si O O Si O Si Si O O O O O O O O O Si Si Si Si O O O O Si Si Si Si O O O O O O Si O Si Si Si O Si Si O O O Si O O O O O O O O O Hf O O Hf O O O O Hf Hf O Hf Hf O O O O O O O Hf Hf Hf O O O Hf O O O O Hf O O O O O Hf Hf O O O O Hf O O O Hf Hf O O Hf Hf O O O Hf O Hf O O Hf Hf O Hf O Hf O O O Lu O O O O O O O O O Mo O Mo Lu O O O O Lu O O O Mo Mo O Lu", "tags": "11111101011001100110110011000111111010000000110010101101010001010100000021221212222211112112111112211221111222121222221121212211222221111121221111111111111111111111111111", "positions_angstrom": [[1.963, 5.378, 12.387], [4.178, 6.724, 13.115], [9.536, 10.274, 11.311], [1.464, 0.336, 10.202], [10.134, 4.812, 11.351], [0.265, 3.706, 13.701], [4.453, 9.65, 7.236], [9.627, 7.583, 18.224], [8.537, 1.467, 6.788], [8.505, 6.747, 11.589], [3.565, 5.427, 12.321], [7.376, 3.233, 5.475], [0.946, 4.693, 7.477], [3.601, 2.373, 12.836], [5.735, 0.098, 11.029], [6.876, 3.673, 9.398], [5.668, 2.308, 7.0], [5.827, 0.225, 12.637], [1.734, 1.893, 10.576], [7.638, 4.477, 6.516], [7.584, 4.645, 10.464], [6.966, 2.122, 9.897], [7.037, 1.801, 6.26], [3.736, 7.984, 9.295], [0.622, 2.176, 13.26], [10.432, 10.297, 9.976], [4.227, 7.091, 6.889], [0.634, 2.072, 7.068], [2.06, 8.692, 7.37], [9.1, 8.914, 13.42], [3.997, 3.961, 12.932], [4.0, 5.698, 10.767], [7.438, 0.392, 12.945], [0.593, 2.248, 11.657], [1.355, 2.412, 16.745], [10.15, 5.696, 7.5], [0.479, 2.917, 17.971], [1.544, 3.213, 7.806], [5.978, 0.838, 9.647], [6.539, 0.26, 5.883], [0.088, 8.867, 9.202], [5.784, 6.479, 8.865], [7.687, 3.846, 8.014], [4.573, 2.698, 8.126], [5.348, 7.829, 12.784], [4.761, 6.946, 10.032], [0.469, 8.68, 7.62], [9.09, 5.178, 6.375], [5.606, 7.701, 11.187], [5.279, 3.87, 9.04], [5.033, 9.387, 13.146], [10.352, 9.984, 6.844], [3.164, 2.087, 11.301], [9.009, 10.429, 12.846], [9.738, 0.863, 8.975], [0.447, 5.018, 12.74], [5.798, 6.813, 7.258], [8.951, 5.532, 10.522], [4.536, 1.378, 9.081], [9.944, 0.983, 7.374], [3.575, 8.362, 7.706], [6.676, 7.533, 13.65], [6.461, 5.6, 6.429], [2.223, 1.896, 13.725], [6.073, 9.755, 7.099], [4.933, 1.497, 13.169], [9.519, 5.755, 8.993], [6.605, 8.215, 6.947], [3.15, 3.108, 7.465], [6.627, 10.364, 8.515], [1.504, 2.949, 9.393], [10.481, 7.232, 7.103], [4.62, 1.347, 23.708], [2.874, 10.441, 21.787], [1.118, 8.068, 25.098], [1.116, 9.322, 23.514], [1.209, 5.262, 19.948], [6.367, 5.484, 23.997], [7.673, 2.88, 19.681], [1.12, 6.596, 23.71], [6.366, 4.109, 25.468], [8.114, 9.324, 23.515], [9.868, 5.485, 23.997], [4.62, 2.816, 25.099], [10.189, 4.338, 17.902], [1.124, 3.861, 21.374], [9.849, 1.213, 20.085], [9.87, 5.256, 21.806], [8.118, 6.599, 23.707], [8.098, 0.156, 20.002], [1.788, 6.77, 15.315], [1.121, 4.071, 23.518], [4.667, 5.332, 19.841], [6.366, 10.438, 21.915], [2.885, 6.533, 20.149], [1.138, 9.117, 21.374], [2.917, 1.215, 20.079], [2.87, 1.669, 25.525], [2.868, 4.11, 25.476], [4.392, 7.904, 19.62], [8.009, 4.1, 21.372], [9.863, 1.67, 25.525], [2.87, 6.92, 25.525], [6.35, 5.226, 21.862], [1.262, 2.634, 19.453], [6.252, 6.522, 19.319], [6.82, 5.368, 17.634], [6.367, 9.36, 25.473], [8.118, 1.352, 23.699], [4.618, 6.599, 23.706], [2.936, 7.919, 21.702], [9.866, 0.234, 23.998], [4.631, 3.911, 21.376], [6.367, 6.918, 25.524], [9.868, 6.92, 25.523], [4.624, 9.323, 23.513], [4.615, 4.072, 23.516], [2.868, 0.234, 23.997], [9.677, 7.974, 21.223], [1.031, 0.098, 19.992], [1.117, 1.347, 23.714], [4.675, 8.987, 21.423], [4.62, 8.068, 25.097], [1.25, 7.769, 19.865], [2.868, 9.361, 25.466], [8.118, 2.818, 25.094], [6.32, 1.372, 20.267], [9.835, 2.76, 21.337], [8.118, 4.076, 23.512], [6.372, 1.667, 25.522], [8.117, 8.069, 25.099], [9.866, 4.112, 25.469], [6.37, 0.232, 23.997], [2.916, 5.231, 21.84], [4.595, 6.34, 15.743], [10.076, 6.466, 19.931], [8.106, 9.234, 21.45], [6.586, 8.004, 20.883], [1.118, 2.82, 25.102], [6.064, 0.822, 18.061], [2.869, 5.482, 24.002], [9.863, 9.361, 25.47], [9.875, 10.442, 21.902], [4.724, 10.445, 20.065], [2.295, 0.626, 16.333], [3.062, 0.432, 18.207], [4.279, 1.623, 15.944], [6.356, 2.709, 21.766], [3.455, 8.923, 16.414], [4.617, 2.476, 19.87], [8.036, 5.627, 14.32], [7.136, 2.708, 16.155], [8.514, 9.933, 17.197], [2.78, 2.715, 21.554], [9.59, 8.706, 16.806], [6.242, 7.881, 17.779], [8.611, 7.042, 13.478], [6.668, 6.705, 16.046], [9.687, 1.881, 18.176], [6.401, 10.424, 15.458], [10.04, 0.997, 13.636], [0.61, 9.531, 16.376], [4.755, 9.456, 18.131], [8.718, 7.642, 15.559], [10.337, 6.367, 13.427], [2.775, 6.493, 17.953], [5.994, 1.347, 16.321], [3.101, 7.117, 16.332], [8.136, 5.623, 19.865], [8.16, 3.73, 17.82]]}, "structure_after_r2SCAN": {"cell_angstrom": [10.5, 10.5, 31.0], "elements": "O O O O O O O O O O Si O O Si O Si O Si Si Si O O Si O Si Si O O O O O O O O O Si Si Si Si O O O O Si Si Si Si O O O O O O Si O Si Si Si O Si Si O O O Si O O O O O O O O O Hf O O Hf O O O O Hf Hf O Hf Hf O O O O O O O Hf Hf Hf O O O Hf O O O O Hf O O O O O Hf Hf O O O O Hf O O O Hf Hf O O Hf Hf O O O Hf O Hf O O Hf Hf O Hf O Hf O O O Lu O O O O O O O O O Mo O Mo Lu O O O O Lu O O O Mo Mo O Lu", "tags": "11111101011001100110110011000111111010000000110010101101010001010100000021221212222211112112111112211221111222121222221121212211222221111121221111111111111111111111111111", "positions_angstrom": [[2.001, 5.322, 12.364], [4.198, 6.73, 13.1], [9.606, 10.275, 11.322], [1.495, 0.347, 10.163], [10.149, 4.782, 11.344], [0.292, 3.697, 13.699], [4.453, 9.65, 7.236], [9.787, 7.5, 18.191], [8.537, 1.467, 6.788], [8.557, 6.75, 11.576], [3.6, 5.419, 12.316], [7.376, 3.233, 5.475], [0.946, 4.693, 7.477], [3.646, 2.379, 12.817], [5.746, 0.073, 11.014], [6.876, 3.673, 9.398], [5.668, 2.308, 7.0], [5.873, 0.215, 12.619], [1.759, 1.897, 10.574], [7.638, 4.477, 6.516], [7.592, 4.642, 10.465], [6.964, 2.121, 9.893], [7.037, 1.801, 6.26], [3.736, 7.984, 9.295], [0.663, 2.167, 13.27], [10.459, 10.304, 9.968], [4.227, 7.091, 6.889], [0.634, 2.072, 7.068], [2.06, 8.692, 7.37], [9.123, 8.919, 13.418], [4.067, 3.961, 12.921], [4.021, 5.699, 10.762], [7.485, 0.411, 12.882], [0.627, 2.23, 11.666], [1.504, 2.304, 16.703], [10.15, 5.696, 7.5], [0.642, 2.838, 17.933], [1.544, 3.213, 7.806], [5.978, 0.838, 9.647], [6.539, 0.26, 5.883], [0.088, 8.867, 9.202], [5.784, 6.479, 8.865], [7.687, 3.846, 8.014], [4.573, 2.698, 8.126], [5.39, 7.815, 12.769], [4.766, 6.95, 10.03], [0.469, 8.68, 7.62], [9.09, 5.178, 6.375], [5.624, 7.707, 11.17], [5.279, 3.87, 9.04], [5.103, 9.372, 13.152], [10.352, 9.984, 6.844], [3.192, 2.116, 11.282], [9.051, 10.43, 12.843], [9.738, 0.863, 8.975], [0.48, 4.996, 12.723], [5.798, 6.813, 7.258], [8.965, 5.525, 10.528], [4.536, 1.378, 9.081], [9.944, 0.983, 7.374], [3.575, 8.362, 7.706], [6.728, 7.474, 13.596], [6.461, 5.6, 6.429], [2.276, 1.899, 13.702], [6.073, 9.755, 7.099], [4.97, 1.487, 13.126], [9.519, 5.755, 8.993], [6.605, 8.215, 6.947], [3.15, 3.108, 7.465], [6.627, 10.364, 8.515], [1.504, 2.949, 9.393], [10.481, 7.232, 7.103], [4.774, 1.266, 23.677], [3.033, 10.363, 21.751], [1.272, 7.988, 25.067], [1.269, 9.241, 23.484], [1.361, 5.189, 19.924], [6.52, 5.403, 23.967], [7.826, 2.804, 19.66], [1.274, 6.516, 23.679], [6.52, 4.028, 25.437], [8.268, 9.243, 23.484], [10.021, 5.405, 23.967], [4.773, 2.736, 25.069], [10.372, 4.267, 17.843], [1.283, 3.784, 21.345], [10.001, 1.139, 20.06], [10.022, 5.185, 21.773], [8.271, 6.519, 23.677], [8.252, 0.086, 19.976], [1.892, 6.639, 15.305], [1.274, 3.99, 23.487], [4.809, 5.247, 19.817], [6.516, 10.361, 21.883], [3.034, 6.459, 20.133], [1.288, 9.048, 21.35], [3.073, 1.138, 20.046], [3.023, 1.588, 25.494], [3.021, 4.029, 25.445], [4.559, 7.815, 19.602], [8.161, 4.027, 21.343], [10.016, 1.59, 25.494], [3.023, 6.84, 25.495], [6.504, 5.155, 21.818], [1.431, 2.566, 19.408], [6.391, 6.436, 19.318], [6.933, 5.276, 17.629], [6.521, 9.28, 25.442], [8.272, 1.271, 23.668], [4.771, 6.518, 23.675], [3.092, 7.845, 21.677], [10.019, 0.154, 23.968], [4.777, 3.826, 21.347], [6.52, 6.837, 25.494], [10.021, 6.839, 25.493], [4.777, 9.242, 23.482], [4.768, 3.991, 23.486], [3.021, 0.154, 23.967], [9.824, 7.909, 21.198], [1.181, 0.029, 19.969], [1.27, 1.266, 23.684], [4.827, 8.918, 21.399], [4.773, 7.987, 25.067], [1.397, 7.697, 19.854], [3.022, 9.28, 25.436], [8.271, 2.738, 25.063], [6.474, 1.295, 20.247], [9.996, 2.689, 21.301], [8.271, 3.995, 23.481], [6.526, 1.586, 25.492], [8.27, 7.988, 25.068], [10.02, 4.031, 25.438], [6.524, 0.151, 23.966], [3.069, 5.15, 21.81], [4.713, 6.211, 15.706], [10.23, 6.391, 19.925], [8.258, 9.165, 21.426], [6.748, 7.932, 20.854], [1.271, 2.739, 25.071], [6.211, 0.713, 18.022], [3.022, 5.401, 23.972], [10.016, 9.281, 25.439], [10.024, 10.375, 21.868], [4.876, 10.367, 20.029], [2.463, 0.526, 16.287], [3.204, 0.33, 18.166], [4.438, 1.536, 15.908], [6.508, 2.628, 21.744], [3.611, 8.817, 16.357], [4.771, 2.394, 19.845], [8.118, 5.602, 14.302], [7.268, 2.663, 16.163], [8.708, 9.871, 17.207], [2.93, 2.63, 21.524], [9.738, 8.618, 16.779], [6.392, 7.795, 17.753], [8.673, 7.033, 13.477], [6.776, 6.591, 16.047], [9.84, 1.823, 18.152], [6.598, 10.399, 15.385], [10.08, 0.987, 13.647], [0.768, 9.404, 16.328], [4.895, 9.356, 18.099], [8.809, 7.602, 15.525], [10.395, 6.369, 13.379], [2.915, 6.445, 17.927], [6.153, 1.275, 16.3], [3.227, 7.012, 16.287], [8.296, 5.54, 19.826], [8.331, 3.675, 17.812]]}, "run_times": ["melt and quench of 2 cells with the learned potential PET-MAD, 64 runs (170 atoms): 2,502 to 6,261 s each on 4 vCPUs (AMD EPYC, Intel Xeon).", "r²SCAN relaxation, 128 runs (170 atoms): 121 to 1,230 s each on 16 vCPUs (AMD EPYC, Intel Xeon).", "HSE06 single point, 4 runs (170 atoms): 420 to 879 s each on 16 vCPUs (AMD EPYC)."]}